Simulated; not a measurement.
{"formula": "BaLaCuTe2Se", "space_group": "Cmcm", "property": "dielectric response", "method": {"name": "r²SCAN perturbation theory for the field, and r²SCAN+rVV10 finite displacements for the vibrations, at 0 K", "program": "dft", "known_error": "In our tests against measurements, in r²SCAN, electronic permittivities over 5, in transition metals' compounds, were typically 16% too high (12 crystals), and static ones under 20 in those compounds were 13% off (10, mostly measured at room temperature)."}, "notes": ["In our tests on crystals that have gaps under 1.5 eV and no Pb or Bi, the electronic permittivity was up to 40% off.", "Our six compounds of Cu had electronic permittivities 15 to 38% too high.", "The indices and the reflectance, at normal incidence, hold well below the gap and above the vibrations, and the polarisability is by Clausius and Mossotti's relation. A single permittivity is a mean over directions, and the single index and the reflectance follow from the mean electronic permittivity. The principal indices are listed lowest first, and the birefringence is their spread.", "Tensors have x along a and y in the plane of a and b, and a Born tensor is that of the atom at its site's listed position, with a row for each direction of the field.", "The listed frequencies are harmonic, at Γ and transverse, with each degenerate set given once. Stability away from Γ wasn't calculated.", "The values leave out spin–orbit coupling.", "The remaining notes are on the crystal's structure and ground state.", "r²SCAN+rVV10 puts Cu's and Ag's filled d levels too high, so such a compound's gap is typically 0.6 to 1.1 eV too narrow, and can close.", "With spin–orbit coupling a gap in r²SCAN+rVV10 is usually too narrow, so it needn't be nearer the real one than the gap without."], "caution": "Some of these results are doubtful; see the notes after them.", "structure": {"cell": {"a": 4.448, "b": 14.692, "c": 11.268}, "sites": [["Ba", "4c", 0, 0.272, 0.25], ["La", "4a", 0, 0, 0], ["Cu", "4c", 0, 0.5324, 0.25], ["Te", "8f", 0, 0.3542, 0.5698], ["Se", "4c", 0, 0.9379, 0.25]], "relaxed_in": "r²SCAN+rVV10", "starting_structure": "a calculated one from the Open Quantum Materials Database"}, "values": {"static_permittivity": 14.5, "electronic_permittivity": 7.65, "ionic_permittivity": 6.82, "refractive_index": 2.77, "principal_refractive_indices": [2.698, 2.796, 2.804], "birefringence": 0.106, "reflectance_below_the_gap": 0.22, "electronic_polarisability_Å3_per_formula_unit": 30.3, "static_permittivity_tensor": [[15.2, 0, 0], [0, 13.2, 0], [0, 0, 15.0]], "electronic_permittivity_tensor": [[7.86, 0, 0], [0, 7.28, 0], [0, 0, 7.82]], "born_charges_e": [{"site": "Ba", "mean": 2.88, "tensor": [[2.55, 0, 0], [0, 3.42, 0], [0, 0, 2.68]]}, {"site": "La", "mean": 3.86, "tensor": [[4.3, 0, 0], [0, 2.69, 0.59], [0, 0.53, 4.58]]}, {"site": "Cu", "mean": 0.58, "tensor": [[0.79, 0, 0], [0, 0.52, 0], [0, 0, 0.44]]}, {"site": "Te", "mean": -2.35, "tensor": [[-2.65, 0, 0], [0, -2.29, 0.28], [0, 0.55, -2.12]]}, {"site": "Se", "mean": -2.62, "tensor": [[-2.35, 0, 0], [0, -2.06, 0], [0, 0, -3.47]]}], "infrared_active_frequencies_cm-1": [39, 48, 72, 75, 80, 83, 92, 108, 113, 123, 132, 132, 151, 155, 160, 176], "permittivity_that_each_adds": [0.24, 0.07, 0.5, 0.31, 0.0, 0.74, 0.6, 0.24, 0.24, 1.98, 0.53, 0.18, 0.04, 0.46, 0.01, 0.7], "other_optical_frequencies_cm-1": [39, 50, 60, 62, 65, 74, 79, 99, 104, 109, 116, 118, 122, 133, 144, 148, 183], "highest_polar_longitudinal_frequency_cm-1": 205}, "ground_state": {"method": "r²SCAN+rVV10", "program": "dft", "energy_above_hull_meV_per_atom": 7, "magnetic_order": "none"}, "notes_on_the_results": {"notes": ["The least direct gap is only 1.41 eV in r²SCAN+rVV10, whose gaps are usually too narrow, so the electronic permittivity and the figures that grow with it may be too large. In our tests r²SCAN's ε∞ was 7% above measurement in GaAs, but 29% in Cu₂O, whose band edge has d states.", "Of the 6.82 that the ions add to the mean permittivity, 1.98 comes from the vibration at 123 cm⁻¹ (kinetic energy 49% La and 40% Te), 0.74 from that at 83 cm⁻¹ (61% Ba, 20% Te and 14% La) and 0.70 from that at 176 cm⁻¹ (70% Se and 29% La). The lowest vibration that adds 0.1 or more is at 39 cm⁻¹ (89% Cu), and adds 0.24. The polar vibrations' mean frequency, weighted by what each adds and taken over inverse squares, is 94 cm⁻¹.", "The lowest optical vibration's kinetic energy is 89% Cu, and the highest one's 96% Se.", "The structure's symmetry forbids piezoelectricity."]}, "run_times": {"this_property": ["r²SCAN+rVV10 finite-difference Γ-point phonons with their ground state (12 atoms, 80 k-points): 1.9 min on 16 vCPUs (AMD EPYC).", "r²SCAN DFPT permittivity and Born charges with their ground state (12 atoms, 80 k-points, further k-points of its own for the field's response): 77 s on 16 vCPUs (AMD EPYC).", "Together these used 51 vCPU-minutes."]}}